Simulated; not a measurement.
{"formula": "Yb2CdS4", "space_group": "Fd-3m", "property": "relaxed structure and ground state", "method": {"name": "r²SCANh", "program": "dft", "in_general": "The crystal is relaxed with density functional theory in a plane-wave PAW code, using r²SCANh, a hybrid of r²SCAN with a tenth of exact exchange, with spin. DFT starts from a learned potential's guess (PET-MAD or PET-OMat) where that lies near the starting structure, and from the starting structure too where the guess goes far. A few collinear magnetic orders are tried wherever a moment survives, and the relaxation keeps the starting symmetry unless such an order lowers it. All this is at 0 K, for perfectly ordered crystals, without zero-point energy, spin–orbit coupling, a Hubbard U or long-range dispersion forces. Here r²SCAN relaxes each crystal first and searches its magnetic orders. r²SCANh then relaxes it again on a coarser k-mesh, and its energy is corrected to the usual mesh by the change that r²SCAN shows between the two. That leaves an error of about 2 meV per atom in an insulator, and up to 20 in a metal. Where both functionals give a crystal no moments and a gap of over 0.15 eV, and r²SCAN shows that the coarser mesh displaces its structure, that is corrected in the same way."}, "notes": ["Yb's 4f electrons are in the valence. Functionals often place such levels poorly, and we haven't tested r²SCANh on them."], "caution": "Some of these results are doubtful; see the notes after them.", "structure": {"origin_choice": 2, "cell": {"a": 11.098}, "sites": [["Yb", "16c", 0, 0, 0], ["Cd", "8b", 0.375, 0.375, 0.375], ["S", "32e", 0.2421, 0.2421, 0.2421]], "relaxed_in": "r²SCANh", "starting_structure": "a calculated one from the Materials Project", "before_relaxation": {"space_group": "Fd-3m", "origin_choice": 2, "cell": {"a": 11.348}, "sites": [["Yb", "16c", 0, 0, 0], ["Cd", "8b", 0.375, 0.375, 0.375], ["S", "32e", 0.2451, 0.2451, 0.2451]]}}, "values": {"volume_Å3_per_atom": 24.41, "density_g_per_cm3": 5.7, "formation_energy_eV_per_atom": -1.786, "band_gap_eV": 1.02, "least_direct_gap_eV": 1.19, "magnetic_order": "antiferromagnetic", "net_spin_moment_μB_per_formula_unit": 0.0, "largest_atomic_spin_moment_μB": 0.93}, "notes_on_the_results": {"notes": ["Relaxed Yb₂CdS₄: space group Fd-3m, 14 atoms in the primitive cell, 24.41 Å³ per atom, 5.70 g/cm³", "Neighbours: Yb has 6 S at 2.69 Å [YbS₆ octahedron, angles 86 to 94°]. Cd has 4 S at 2.56 Å [CdS₄ tetrahedron]. S has 1 Cd at 2.56 Å and 3 Yb at 2.69 Å. The shortest Yb–Yb distance is 3.92 Å.", "Formation energy: −1.786 eV per atom, from fcc Yb (space group Fm-3m), hcp Cd (space group P6_3/mmc) and orthorhombic S₈ (space group Fddd).", "Magnetism: undecided, since the lowest states are too close to rank with confidence. One has a net moment of 1.0 μB per formula unit, and the results here are for another, which is antiferromagnetic, with no net moment. That doubt is from r²SCAN's search. Spins are opposed in 2/3 of the Yb–Yb pairs at 3.92 Å. The spins form alternating (100) layers, 2.8 Å apart. The moments within atomic spheres, whose radii are about 0.4 of each atom's shortest bond and so grow with it, are Yb ±0.93 μB. r²SCAN searched the magnetic orders from 14 collinear starts, and its best with opposed spins was then relaxed in r²SCANh, as were parallel spins. In r²SCANh it lies 25 meV per Yb below them. r²SCAN ranked the orders without a gap, which changes the couplings, so an order that wasn't tried in r²SCANh may lie lower. In r²SCAN itself, the best order with opposed spins lies 28 meV per Yb below parallel spins.", "r²SCANh began from r²SCAN's result, and ran on a coarser k-mesh. r²SCAN makes this crystal a metal, unlike r²SCANh, so it can't correct the energy for that mesh, which may leave it off by a few meV per atom.", "r²SCAN had relaxed the crystal to 24.55 Å³ per atom.", "The first relaxation, in r²SCAN, ended with no gap, so r²SCANh was also started from the starting structure. That start ended within 4 meV per atom of the first, which is too near to rank them on these k-meshes. The first one's result is given.", "Band gap (r²SCANh): 1.02 eV, indirect, from Γ to X. The least direct gap is 1.19 eV, at Γ. On this structure r²SCAN has no gap."]}, "run_times": {"this_calculation": ["r²SCAN single point, 32 runs: from 7 s (14 atoms, 5×5×5 k-mesh, light settings) to 8.4 min (14 atoms, 4×4×4 k-mesh, spin-polarised, light settings) on 4 vCPUs, summing to 37 min.", "r²SCAN single point, 18 runs (spin-polarised): from 26 s to 5.5 min (both of those: 14 atoms, 7×7×7 k-mesh) on 16 vCPUs, summing to 35 min.", "r²SCAN relaxation, 3 runs (14 atoms, 5×5×5 k-mesh, spin-polarised): from 77 s (6 steps) to 2.4 min (4 steps) on 16 vCPUs, summing to 5.2 min.", "r²SCANh single point, 4 runs (spin-polarised): from 2.0 min (14 atoms, 4×4×4 k-mesh) to 43 min (28 atoms, 8 k-points) on 32 vCPUs, summing to 63 min.", "r²SCANh single point, 2 runs (14 atoms, spin-polarised): 99 s (16 k-points) and 18 min (75 k-points) on 16 vCPUs.", "r²SCANh relaxation, 4 runs (spin-polarised): from 4.0 min (14 atoms, 4×4×4 k-mesh, 4 steps) to 1.8 h (28 atoms, 8 k-points, 4 steps) on 32 vCPUs, summing to 3.0 h.", "r²SCANh relaxation (14 atoms, 16 k-points, spin-polarised, 6 steps): 5.7 min on 16 vCPUs (Intel Xeon).", "r²SCANh single point, with its SCF unconverged (28 atoms, 8 k-points, spin-polarised): 4.2 min on 32 vCPUs (Intel Xeon).", "r²SCANh relaxation, with its SCF unconverged (28 atoms, 8 k-points, spin-polarised): 1.7 min on 32 vCPUs (AMD EPYC).", "r²SCAN single point with band energies (14 atoms, 7×7×7 k-mesh, bands at 116 k-points, spin-polarised): 89 s on 16 vCPUs (AMD EPYC).", "r²SCANh single point with band energies (14 atoms, 75 k-points, bands at 3 k-points, spin-polarised): 9.6 min on 16 vCPUs (AMD EPYC).", "Together these used 156 vCPU-hours."]}}